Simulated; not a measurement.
{"step": "Ru(OH)* + H* → Ru* + H2O*", "face": "CsCl-type RuSi(110)", "about": "Part of a network of reactions for the thermal atomic layer deposition of RuSi on itself. The slab was cut from the crystal at rev-vdW-DF2's lattice (a = 2.931 Å), and is 6.3 Å thick, with its lowest 50% of atoms held and Ru and Si outermost. In rev-vdW-DF2 it had the lowest surface energy of 8 endings of 5 low-index faces that aren't polar, each in its smallest cell, at chemical potentials midway between those of the film's equilibria with its two neighbouring solids. In rev-vdW-DF2's tests of this slab with Cl, CO and an adatom, a finer k-mesh than the energies' moved an energy of adsorption by up to 0.03 eV (1.5%), a wider cell (where the site was the same) by 0.02 eV (1.1%), and more held layers by 0.04 eV (2.2%), where the percentages are of those energies' mean size. The film is taken to be this form of the crystal, though it may grow in another, or be amorphous.", "method": "Plane-wave PAW DFT in our DFT code. rev-vdW-DF2 made the structures and vibrations, from starts that learned potentials proposed, and r²SCAN+rVV10, optB88-vdW and RPBE are single points on those structures. optB88-vdW is close kin to rev-vdW-DF2, so their agreement shows little, and RPBE has no dispersion, so it binds large fragments too weakly. A star marks what is adsorbed. Each fragment is alone in its cell on a clean face, where a film that grows is crowded and rough. Energies are electronic, with no zero-point energy unless they say so. The slab is Ru32Si32, with its lowest 32 atoms held, in a cell of 0.97 nm² by 22.5 Å, with a dipole correction. Its k-mesh is 2×2 shifted for structures and 3×3 for energies, which are extrapolated from a Gaussian smearing of 0.2 eV. Each energy had a search for lower electronic states. rev-vdW-DF2's also tested for a magnet, and the other methods have spin only where it found one. Wavenumbers are with the slab held still, so by the reduced mass the stretch of a bond to one of its atoms is too low, by up to about half where that atom is much the lighter. Reactants and products are each at their lowest found, and apart, from runs that aren't among those timed here. Atoms count as bonded within 1.22 times the sum of their covalent radii plus 0.1 Å, and hollows of different stacking aren't told apart.", "search": "The learned potential PET-MAD began 18 scans and 40 guesses with the bonds half made, and refined the lowest. Another learned potential climbed from 32 copies of the lowest tops. DFT tried 2 of the lowest paths, and a lower one may exist. Moves between sites and conformers are taken to be faster than the step. One calculator jumped between all these structures, which is the likely cause of any warning on its trajectory's energy.", "known_errors": ["Against 15 barriers of small molecules on Ru, Rh, Ir and NiAl, derived from measurements (three are those of functionals that match molecular beams, one of them RPBE), the mean absolute error was 0.41 eV (46% of the mean size) in rev-vdW-DF2, 0.50 (55%) in r²SCAN+rVV10, 0.35 (39%) in optB88-vdW and 0.16 (18%) in RPBE. On average rev-vdW-DF2 put the 7 from the gas 0.56 eV (77%) too low, the 5 splittings on the surface 0.29 eV (31%) too low and the 3 recombinations 0.28 eV (22%) too high. In rev-vdW-DF2, 29 differences between them of over 0.2 eV (0.87 on average) were 58% off, and 86% had the right sign. So rev-vdW-DF2 missed our pass mark (0.2 eV and 25%, with differences under 50% off and 85% right in sign). RPBE met it. Trends between faces are barely tested. No measured case had a halogen, a precursor or a large ligand, or was on Mo or a silicide.", "In all 26 whole reactions that were checked against tabulated enthalpies (of metal halides, carbonyls and RuO₄), all four methods put the way from the gaseous precursor to the film too far uphill, by a mean 1.6 to 1.9 eV a molecule (47% to 57% of the mean size). Their spread doesn't show this error, and how it's shared among the steps is unknown.", "A random 162 steps were searched again on PET-MAD alone, about three times as hard and from another seed. In rev-vdW-DF2 its top was over 0.1 eV lower (about 14% of a typical barrier) in 24, and that much higher in 11. Only 10 of the lower ones were converged saddles that lead to the products, and those were at most 0.5 eV lower.", "As a test of the program alone, VASP made r²SCAN+rVV10 single points on the same structures for 1099 steps of smaller fragments without spin. Its barriers differed from our DFT code's by a mean 0.004 eV (0.6% of their mean size), and by at most 0.03."], "outcome": "The top is a saddle that was converged on DFT's forces, with a negative curvature along its mode. DFT relaxations from its two sides gave the structures before and after it. Those could stop at 0.05 eV/Å, so either may be a shelf and no true minimum. It's the highest point of a path of several stages, not all of which DFT followed.", "top_above_the_reactants_eV": {"r²SCAN+rVV10": 1.11, "optB88-vdW": 1.02, "RPBE": 1.1}, "reaction_energy_eV": {"rev-vdW-DF2": 0.59, "r²SCAN+rVV10": 0.4, "optB88-vdW": 0.59, "RPBE": 0.55, "range": "0.19 eV, 36% of their mean size (0.19 eV without RPBE)", "signs": "agree"}, "rates": {"about": "By transition-state theory, at kT/h over the highest in free energy of the top and the two sides, with no tunnelling, diffusion or count of equivalent paths. Where two fragments meet, a constant is per site, and is to be multiplied by both coverages. The adsorbate's atoms vibrate harmonically on a rigid slab, with imaginary modes and those under 50 cm⁻¹ raised to that, which understates the entropy of what is loosely bound.", "°C": [200, 300, 400], "forward": {"rev-vdW-DF2_zero_point_change_to_the_top_eV": -0.05, "rev-vdW-DF2_prefactor_over_the_top_at_300_°C_per_s": "1.5e+12", "log10_rate_constant_per_s": {"rev-vdW-DF2": [2.0, 3.8, 5.1], "r²SCAN+rVV10": [0.8, 2.8, 4.2], "optB88-vdW": [1.8, 3.6, 4.9], "RPBE": [1.0, 2.9, 4.3], "range": [1.2, 1.0, 0.9], "range_without_RPBE": [1.2, 1.0, 0.9]}}, "backward": {"rev-vdW-DF2_zero_point_change_to_the_top_eV": -0.17, "rev-vdW-DF2_prefactor_over_the_top_at_300_°C_per_s": "2.5e+11", "log10_rate_constant_per_s": {"rev-vdW-DF2": [9.0, 9.4, 9.7], "r²SCAN+rVV10": [5.7, 6.7, 7.4], "optB88-vdW": [8.6, 9.1, 9.4], "RPBE": [7.4, 8.1, 8.6], "range": [3.3, 2.7, 2.3], "range_without_RPBE": [3.3, 2.7, 2.3]}}}, "in_rev-vdW-DF2": {"apart": {"Ru(OH)*": "Ru to 2 Ru and 2 Si", "H*": "H to 1 Ru", "Ru*": "Ru to 2 Ru and 2 Si", "H2O*": "O to 1 Ru"}, "along_the_path": {"before": {"eV_against_the_top_on_the_structures_mesh": -0.98, "parting_Ru1–O2_Å": 1.88, "forming_O2–H4_Å": 4.2, "bonded": "Ru to 2 Ru and 2 Si; H to 1 Ru"}, "top": {"eV_against_the_top_on_the_structures_mesh": 0.0, "parting_Ru1–O2_Å": 2.03, "forming_O2–H4_Å": 1.46, "bonded": "Ru to 2 Ru and 2 Si; H to 1 Ru"}, "after": {"eV_against_the_top_on_the_structures_mesh": -0.77, "parting_Ru1–O2_Å": 2.23, "forming_O2–H4_Å": 0.98, "bonded": "Ru to 2 Ru and 2 Si"}}, "at_the_top": {"bonds_to_the_slab_Å": {"Ru1–Si(s)": [2.29, 2.29], "Ru1–Ru(s)": [2.54, 2.81], "H4–Ru(s)": [1.86]}, "own_bonds_Å": {"Ru1–O2": 2.03, "O2–H3": 0.98}, "bader_charge_e": -0.61, "bader_charges_e": {"Ru1": -0.3, "O2": -0.99, "H3": 0.54, "H4": 0.14}, "work_function_eV": {"clean": 5.14, "with_it": 4.9}, "d_band_centre_of_the_bonded_atoms_when_clean_eV": -1.33, "largest_move_of_a_slab_atom_Å": 0.31, "wavenumbers_cm-1": "1011i 99 125 190 192 298 432 500 691 796 957 3587", "structure_Å": "Ru1 0.00 0.00 1.52; O2 0.12 -1.74 2.57; H3 1.03 -1.90 2.89; H4 0.06 -2.73 1.52; Si(s) 1.21 1.28 0.07; Si(s) -0.79 -1.43 -0.09; Ru(s) 1.89 -1.26 -0.14; Ru(s) -1.65 1.08 -0.07; Ru(s) 0.15 -3.67 -0.09"}}, "run_times": ["a search for a fragment's poses with the learned potential PET-MAD (67 atoms): 123 s on 16 vCPUs (Intel Xeon).", "a search for a step's saddles with the learned potential PET-MAD (68 atoms): 1,413 s on 16 vCPUs (AMD EPYC).", "rev-vdW-DF2 search for a saddle and its ends in our DFT code, with the learned potential PET-MAD choosing the steps (68 atoms): 2,981 s on 16 vCPUs (AMD EPYC).", "rev-vdW-DF2 relaxation of a slab in our DFT code (64 atoms): 22 s on 16 vCPUs (AMD EPYC).", "rev-vdW-DF2 single point on a slab in our DFT code, with a search for lower electronic states, 3 runs (64 to 68 atoms): 13 to 202 s each on 16 vCPUs (AMD EPYC).", "r²SCAN+rVV10 single point on a slab in our DFT code, with a search for lower electronic states, 2 runs (64 to 68 atoms): 57 to 87 s each on 16 vCPUs (AMD EPYC).", "optB88-vdW single point on a slab in our DFT code, with a search for lower electronic states, 2 runs (64 to 68 atoms): 25 to 43 s each on 16 vCPUs (AMD EPYC).", "RPBE single point on a slab in our DFT code, with a search for lower electronic states, 2 runs (64 to 68 atoms): 15 to 41 s each on 16 vCPUs (AMD EPYC, Intel Xeon).", "searches for saddles and their ends with a learned potential, and not DFT (68 atoms): 20 s on one shared H100.", "rev-vdW-DF2 force constants of an adsorbate by finite differences in our DFT code (68 atoms): 282 s on 16 vCPUs (AMD EPYC)."]}